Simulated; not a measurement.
{"formula": "Na2Ba4W2O11", "space_group": "Amm2", "property": "band gap under pressure", "method": {"name": "r²SCAN, from cells of slightly less and more volume with the shape and atoms relaxed, at 0 K", "program": "dft", "known_error": "In our tests of r²SCAN on nine mostly stiff crystals without moments, the gap's dE/d ln V was on average 1.0 eV from the measured one and its dE/dP 7 meV per GPa, though a soft crystal's error per GPa can be many times that."}, "notes": ["The slopes leave out spin–orbit coupling, which can change them.", "The remaining notes are on the crystal's structure and ground state.", "In a wide-gap oxide of Ti, V, Nb, Ta, Mo or W, the gap in r²SCAN is typically 0 to 15% below the measured edge of absorption, by our tests."], "caution": "Some of these results are doubtful; see the notes after them.", "structure": {"cell": {"a": 8.541, "b": 8.299, "c": 8.398}, "sites": [["Na", "2a", 0, 0, 0], ["Na", "2b", 0.5, 0, 0.4676], ["Ba", "8f", 0.2222, 0.2465, 0.2555], ["W", "2a", 0, 0, 0.5058], ["W", "2b", 0.5, 0, 0.9895], ["O", "2a", 0, 0, 0.2735], ["O", "2a", 0, 0, 0.7309], ["O", "2b", 0.5, 0, 0.204], ["O", "4c", 0.2288, 0, 0.5069], ["O", "4c", 0.2775, 0, 0.9752], ["O", "4d", 0, 0.2301, 0.4987], ["O", "4e", 0.5, 0.2002, 0.8917]], "relaxed_in": "r²SCAN", "starting_structure": "a calculated one from the Materials Project"}, "values": {"gap_slope_with_pressure_meV_per_GPa": -5.1, "gap_slope_with_log_volume_eV": 0.38, "least_direct_gap_slope_with_log_volume_eV": -0.7, "hydrostatic_bulk_modulus_GPa": 74.6}, "ground_state": {"method": "r²SCAN", "program": "dft", "energy_above_hull_meV_per_atom": 0, "band_gap_eV": 3.81, "band_gap_with_spin_orbit_eV": 3.77, "magnetic_order": "none"}, "notes_on_the_results": {"notes": ["With 2% less and more volume (steps of 0.02 in ln V), and the shape and atoms relaxed, the pressure changes by +1.57 and −1.41 GPa, which is a bulk modulus of 74.6 GPa. Each 1% of volume changes a by 0.31%, b by 0.32% and c by 0.37%.", "The r²SCAN gap changes by −7 meV when squeezed and by +8 meV when stretched, so dE/d ln V is 0.38 eV and dE/dP is −5.1 meV per GPa.", "The least direct gap changes by +13 meV when squeezed and by −15 meV when stretched, so its dE/d ln V is −0.70 eV and its dE/dP is 9.4 meV per GPa.", "Its elastic constants didn't settle whether the structure is mechanically stable, and these results are for it with its symmetry kept.", "A slope of under 1 eV in the volume is within the method's error, so even its sign is unsure."]}, "run_times": {"this_property": ["r²SCAN relaxation in a fixed cell, 6 runs (19 atoms, 150 k-points): from 23 s (3 steps) to 61 s (5 steps) on 16 vCPUs (Intel Xeon), summing to 4.1 min.", "r²SCAN single point with band energies, 3 runs (19 atoms, 32 k-points, bands at 41 k-points): 11 to 25 s each on 16 vCPUs (Intel Xeon), summing to 49 s.", "Together these used 78 vCPU-minutes."]}}